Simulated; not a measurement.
{"formula": "Zr2Cr3Fe", "space_group": "Amm2", "property": "relaxed structure and formation energy", "method": {"name": "r²SCAN", "program": "dft", "known_error": "On magnetic metals in our tests, it missed measured formation enthalpies by 0.08 eV per atom and volumes by 2% on average. Its competing phases and elements may have used any of our builds. Put on one zero, their energies agreed within 0.13 meV per atom in nine of ten, but about one magnetic run in fifty ended in another state."}, "notes": ["A learned potential took the relaxation's first steps, and DFT finished it. No distortion of lower symmetry was looked for, except any that an order of spins or orbitals brings, so the crystal may be unstable against one.", "The hull is built from a list of measured and predicted phases of these elements, in the same method. Most of those were relaxed by a learned potential and then loosely by DFT, which in a few left the potential's cell as it was.", "In our tests the cohesive energies of 22 transition metals missed by 0.4 eV per atom on average, and a compound carries its elements' errors in proportion.", "The states at the Fermi level are averaged over about 0.1 eV.", "A label such as Zr1 counts that element's sites, in the structure's order.", "r²SCAN puts the magnetic metals Cr, Fe and Co too low in energy beside many of their compounds, so one that has been made can seem unstable, most of all where that element is among its competing phases. In our tests, the formation energies of CoSb, Co₂P, Zr₂Co, HfCo₂, FeGe, FeSi and Cr₃Si lay about 0.1 to 0.2 eV per atom above measured ones, but those of Pt's alloys with Cr or Fe (CrPt₃, FePt, FePt₃ and Fe₃Pt) lay about as far below.", "A non-collinear magnetic order, of which none was calculated, may be lower.", "r²SCAN can give a metal moments that are too large, or that the real one lacks, and can choose the wrong order.", "r²SCAN's large moments on Cr made several metals' volumes over 5% too large in our tests."], "caution": "Some of these results are doubtful; see the notes after them.", "values": {"formation_energy_eV_per_atom": 0.08, "energy_above_hull_meV_per_atom": 129, "cohesive_energy_eV_per_atom": 4.34, "band_gap_eV": 0.0, "states_at_fermi_level_per_eV_per_atom": 0.88, "unenhanced_sommerfeld_coefficient_mJ_per_K2_per_mol_of_atoms": 2.07, "density_g_per_cm3": 6.76, "volume_Å3_per_atom": 16.15, "magnetic_order": "ferrimagnetic", "kind_of_order_is_decided_in_this_method": true, "net_moment_μB_per_formula_unit": 1.35, "dimensions_of_bonding": 3, "is_polar": true, "nearest_neighbours_Å": {"Cr–Fe": 2.49, "Cr–Cr": 2.5, "Zr–Fe": 2.9, "Zr–Cr": 2.93}, "neighbours": {"Zr1": "2 Fe at 2.90 Å, 10 Cr at 2.93 to 3.13 Å and 4 Zr (2 at 3.15 and 2 at 3.22 Å)", "Zr2": "8 Cr at 2.97 to 3.09 Å, 4 Zr (1 at 3.00, 2 at 3.15 and 1 at 3.22 Å) and 4 Fe at 3.03 Å", "Cr1 and Cr4": "6 Cr at 2.50 to 2.65 Å and 6 Zr at 2.99 to 3.10 Å [icosahedron]", "Cr2": "2 Cr at 2.52 Å, 4 Fe (2 at 2.57 and 2 at 2.69 Å) and 6 Zr (2 at 2.93 and 4 at 2.97 Å) [icosahedron]", "Cr3": "2 Fe at 2.49 Å, 4 Cr (1 at 2.52, 1 at 2.61 and 2 at 2.65 Å) and 6 Zr (4 at 3.02, 1 at 3.09 and 1 at 3.13 Å) [icosahedron]", "Fe": "4 Cr (2 at 2.49, 1 at 2.57 and 1 at 2.69 Å), 2 Fe at 2.49 and 2.62 Å and 6 Zr (2 at 2.90 and 4 at 3.03 Å) [icosahedron]"}, "lowest_mixture_of_other_formulas": [{"formula": "Cr", "share_of_atoms": 0.5}, {"formula": "ZrFe2", "space_group": "Fd-3m", "share_of_atoms": 0.25, "formation_energy_eV_per_atom": -0.199, "structure_is_from": "the Materials Project"}, {"formula": "Zr", "share_of_atoms": 0.25}], "energy_above_that_mixture_meV_per_atom": 129}, "structure": {"cell": {"a": 8.239, "b": 5.117, "c": 9.193}, "sites": [["Zr", "4c", 0.1952, 0, 0], ["Zr", "4c", 0.3177, 0, 0.3322], ["Cr", "2a", 0, 0, 0.5028], ["Cr", "2b", 0.5, 0, 0.8359], ["Cr", "4c", 0.261, 0, 0.6645], ["Cr", "4d", 0, 0.2448, 0.254], ["Fe", "4e", 0.5, 0.2435, 0.0805]], "relaxed_in": "r²SCAN", "before_relaxation": {"source": "a calculated one from the Materials Project", "space_group": "Amm2", "cell": {"a": 8.142, "b": 5.088, "c": 8.685}, "sites": [["Zr", "4c", 0.1918, 0, 0], ["Zr", "4c", 0.3138, 0, 0.3327], ["Cr", "2a", 0, 0, 0.4989], ["Cr", "2b", 0.5, 0, 0.8371], ["Cr", "4c", 0.2529, 0, 0.6666], ["Cr", "4d", 0, 0.2472, 0.2517], ["Fe", "4e", 0.5, 0.2477, 0.0818]]}}, "notes_on_the_results": {"notes": ["The formation energy is relative to ω-Zr (lower in r²SCAN than its usual form), antiferromagnetic bcc Cr and ferromagnetic bcc Fe.", "Another structure of this formula, one built by analogy with a form of Zr₂V₃Fe, in space group C2/m, lies 6 meV per atom below the crystal. That structure has a formation energy of 0.074 eV per atom and 16.2 Å³ per atom, and is listed with 6 atoms in its primitive cell. On its own mesh of k-points, that structure's gap is zero in r²SCAN.", "In its magnetic order, a distortion strains the crystal by up to 1.4% and shifts atoms by up to 0.05 Å, which is averaged out in the structure that is given."]}, "run_times": {"relaxation_and_ground_state": ["r²SCAN single point (12 atoms, 48 k-points, spin-polarised): 5.3 min on 4 vCPUs (AMD EPYC).", "r²SCAN single point, 3 runs (12 atoms, spin-polarised, light settings): from 3.5 min to 4.2 min (both of those: 256 k-points) on 16 vCPUs (AMD EPYC), summing to 12 min.", "r²SCAN relaxation, 11 runs (spin-polarised): from 46 s (12 atoms, 180 k-points, 9 steps) to 1.9 min (12 atoms, 180 k-points, 3 steps) on 16 vCPUs, summing to 13 min.", "r²SCAN single point (12 atoms, 256 k-points, light settings): 22 s on 4 vCPUs (AMD EPYC).", "r²SCAN single point, 85 runs (spin-polarised): from 13 s to 3.6 min (both of those: 12 atoms, 256 k-points, light settings) on 16 vCPUs (AMD EPYC), summing to 59 min.", "r²SCAN single point with band energies (12 atoms, 480 k-points, bands at 376 k-points, spin-polarised): 2.1 min on 16 vCPUs (AMD EPYC).", "Together these used 23 vCPU-hours."]}}